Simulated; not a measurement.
{"series": "The residual resistivity of Ta2N (anti-CdI2 type) with vacancies on sites of Ta", "what_changes": "their number", "about": "These values are gathered from the members' own records, and the series may have further members that aren't given here. A pair of members is compared in the methods that have both. The methods disagree on it if two put it in opposite orders, each by more than any stated margin, and it's otherwise too close to tell if one is within that margin. Signs are counted likewise. A percentage is null where the mean size is within the margin. Agreement between methods doesn't show that they're right.", "quantities": [{"quantity": "the residual resistivity, in µΩ·cm", "methods_and_checks": ["The Kubo–Greenwood formula on plane-wave DFT in VASP, with our own extrapolation from an added scattering rate η to none, in three random supercells of about 200 sites, with their atoms at rest after relaxations by a learned potential and then PBEsol. The cells' scatter leaves a value unsure by several per cent or more, in all the methods alike, so close members' order is unsure. We didn't calculate whether a crystal would hold so much disorder. We compared about 680 of our results with about 3 defects for each 100 sites, in PBEsol, with the dilute limit by another method and program, which they needn't match exactly. In hosts with ample carriers, about 530 defects with no spin gave a median of 0.99 times that limit, with four fifths between 0.78 and 1.22 times, and all between 0.3 and 2.5. Another 70 weak scatterers, whose limit is under 5 µΩ·cm, gave 0.8 to 2.3 times, and 34 that were run with spin 0.2 to 1.9. In semimetals and other hosts with few carriers, 46 gave 0.1 to 3.3 times. That leaves out the cases that we call unresolved and ten whose guests lay in another place, and no larger amount was compared. The functionals share these errors, so their spread is no bound on them. This method narrowly passed its lab check on crystals. r²SCAN (or PBEsol, for three with moments) was off by a factor of 1.32 on average, where our limit for passing is 1.35, against the measured residual resistivities of 21 crystals with 2 to 26% of vacancies or solutes. It gave 0.6 to 1.3 times the measured value, but 3.5 times for one nitride whose perfect crystal is unstable. It put in the right order all ten pairs that differ only in amount, and whose measured values differ by over 20%. None had interstitials or exchanged atoms, and none was of NiAl, TiN, Ru, Mo, Rh or Ir."], "members": [{"member": "3.0 for each 100 of all its sites, which is 5% of its Ta sites", "r²SCAN": 57.8, "PBEsol": 59.8, "LDA": 60.2}, {"member": "6.1 for each 100 of all its sites, which is 9% of its Ta sites", "r²SCAN": 123.0, "PBEsol": 124.0, "LDA": 124.0}, {"member": "12.1 for each 100 of all its sites, which is 18% of its Ta sites", "r²SCAN": 232.0, "PBEsol": 221.0, "LDA": 219.0}], "agreement": {"margin": 2.0, "all methods": {"on_each_member's_sign": {"agree": 3, "disagree": 0}, "on_each_pair's_order": {"agree": 3, "disagree": 0}}, "PBEsol against r²SCAN": {"on_each_member's_sign": {"agree": 3, "disagree": 0}, "on_each_pair's_order": {"agree": 3, "disagree": 0}, "mean_difference": -2.67, "mean_absolute_difference_as_percent_of_the_mean_size": 3.4, "mean_absolute_difference_in_changes_between_members_as_percent_of_their_mean_size": 7.5}, "LDA against r²SCAN": {"on_each_member's_sign": {"agree": 3, "disagree": 0}, "on_each_pair's_order": {"agree": 3, "disagree": 0}, "mean_difference": -3.2, "mean_absolute_difference_as_percent_of_the_mean_size": 4.0, "mean_absolute_difference_in_changes_between_members_as_percent_of_their_mean_size": 8.8}}}]}